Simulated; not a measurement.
{"formula": "Sb2Te2Se", "space_group": "R-3m", "property": "quasiparticle band gap", "method": {"name": "G₀W₀ from HSE06, without phonons or spin–orbit coupling", "program": "dft", "known_error": "In our tests on six crystals whose gaps in r²SCAN are too narrow to start from, G₀W₀ from HSE06 without spin–orbit coupling was 0.1 to 0.5 eV wider than the measured gap."}, "notes": ["Spin–orbit coupling on Sb and Te can narrow the gap by tenths of an eV or more where their p or d states form a band edge, above all a degenerate one.", "The DFT code gives the quasiparticle levels, and our own scripts extrapolate them in plane waves and k-points and interpolate them onto a denser mesh of k-points.", "The remaining notes are on the crystal's structure and ground state.", "The ground state's two gaps alone don't show whether spin–orbit coupling has inverted the bands."], "caution": "Some of these results are doubtful; see the notes after them.", "structure": {"cell": {"a": 4.199, "c": 30.501}, "sites": [["Sb", "6c", 0, 0, 0.3919], ["Te", "6c", 0, 0, 0.218], ["Se", "3a", 0, 0, 0]], "relaxed_in": "r²SCAN+rVV10", "starting_structure": "a measured one from the Crystallography Open Database"}, "values": {"band_gap_eV": 0.44, "gap_type": "direct", "valence_top_at": "Γ", "conduction_bottom_at": "Γ", "least_direct_gap_eV": 0.44, "numerical_error_eV": 0.05, "quasiparticle_weight_at_valence_top": 0.77, "quasiparticle_weight_at_conduction_bottom": 0.78, "gap_between_the_same_states_in_HSE06_eV": 0.35, "gap_between_the_same_states_with_bare_exchange_eV": 3.5, "band_gap_with_spin_orbit_eV": null}, "measured": ["Measured: band gap 0.34 eV (296 K, optical transmission)."], "ground_state": {"method": "r²SCAN+rVV10", "program": "dft", "energy_above_hull_meV_per_atom": 0, "band_gap_eV": 0.19, "band_gap_with_spin_orbit_eV": 0.08, "magnetic_order": "none"}, "notes_on_the_results": {"notes": ["On 100 k-points, with the screening and the empty bands cut off at 100 eV, G₀W₀'s gap is an unconverged 0.34 eV. Extrapolating the mesh, from 50 and 100 points, changes that by +0.01 eV. Extrapolating the basis, by runs with harder PAW files and cutoffs of up to 260 eV on a coarser mesh, and by a remainder that is fitted to higher cutoffs in small cells, changes it by +0.09 eV. The numerical error is about ±0.05 eV, mostly from the basis.", "The gap with spin–orbit coupling isn't given as a value. The coupling leaves r²SCAN with a least direct gap of 0.07 eV, too narrow to rule out an inversion of the bands. Adding its shifts all the same would leave 0.30 eV, which may be far out. If the bands are inverted, the shifts go to the wrong states, and that figure is too wide by about twice r²SCAN's inverted gap.", "The remaining notes are on the crystal's structure and ground state.", "Learned potentials relaxed some other structures of this formula and put them higher, and DFT didn't calculate them, so one may still be lower."]}, "run_times": {"this_property": ["G₀W₀@HSE06 quasiparticle energies with their ground state, 2 runs (5 atoms, 392 bands, 100 eV screening cutoff): 40 s (4 k-points) and 5.7 min (50 k-points) on 4 vCPUs (AMD EPYC).", "G₀W₀@HSE06 quasiparticle energies with their ground state, 4 runs (5 atoms): from 48 s (4 k-points, 424 bands, 105 eV screening cutoff) to 7.2 min (100 k-points, 392 bands, 100 eV screening cutoff) on 16 vCPUs, summing to 14 min.", "r²SCAN+rVV10 single point with band energies (5 atoms, 169 k-points, bands at 16 k-points): 8 s on 4 vCPUs (AMD EPYC).", "r²SCAN single point, 2 runs (5 atoms): 5 s (100 k-points) and 5 s (338 k-points) on 4 vCPUs (AMD EPYC).", "r²SCAN single point with band energies, 4 runs (5 atoms): from 3 s (100 k-points, bands at 7 k-points) to 8 s (169 k-points, bands at 88 k-points) on 4 vCPUs (AMD EPYC), summing to 19 s.", "r²SCAN+SOC single point with band energies (5 atoms, 100 k-points, with a search for the band edges): 49 s on 16 vCPUs (Intel Xeon).", "r²SCAN+SOC single point with band energies (5 atoms, 100 k-points, bands at 7 k-points): 20 s on 4 vCPUs (AMD EPYC).", "Together these used 4.5 vCPU-hours."]}}